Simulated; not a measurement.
{"subject": "Diffusion of one Mg adatom at an A step (with a square microfacet) of Co(0001)", "series": ["Adatoms at an A step (with a square microfacet) of Co(0001), in which the adatom changes", "Mg adatoms at an A step (with a square microfacet) of metals' close-packed faces, in which the substrate's metal changes"], "substrate": "The cell has Co₁₀₈ and one adatom, in 7.55 × 17.90 Å at 90°, and is 24.5 Å high. It was cut from the hcp crystal (a = 2.516 Å in RPBE, and r²SCAN+rVV10's c/a of 1.626), with close-packed rows along x, and its lowest 54 atoms are held. The slab is the vicinal (1 0 -1 8) face, whose straight steps have no kinks and lie only four or five rows apart. In RPBE the slab's moments of over 0.3 μB are all parallel. The clean slab was relaxed in each semilocal method, also from one random shake, which found nothing lower by over 0.02 eV. No other reconstruction was tried, whatever the real face does.", "method": {"RPBE": "Plane-wave PAW in the DFT code, with a cutoff of 420 eV (the middle of a smooth one), 4 × 2 k-points shifted off Γ, Gaussian smearing of 0.15 eV extrapolated to zero, and a dipole correction. Spin is collinear, with a free moment. Each site and saddle is converged to 0.03 eV/Å on DFT's own forces, and each saddle's DFT curvature along its path is negative or nearly zero, unless a doubt says otherwise. Forces had an SCF tolerance of 1e-6 eV an atom, which is looser than the default. Each energy had the default, and the program's search for lower electronic states. In a magnetic slab that search keeps the order of the slab's moments.", "r²SCAN+rVV10": "Converged in the same way at its own lattice constant (-2.1%), with a cutoff of 510 eV. RPBE's points didn't give its barriers, so it had a search of its own, from those paths.", "search": "The learned potential PET-OMat-S v1.0.0 and then PET-MAD-S v1.6.0, corrected to this case's 55 RPBE points, proposed the structures. From 16 unlike places it found 4 sites and traced 3 paths between sites, and 1 exchange with one surface atom, of which DFT followed the lowest if it came within about 0.6 eV of the hops. Every energy here is DFT's, but which sites a saddle joins, and the stability of each point in other directions, rest on that corrected potential.", "left_out": "The energies have no zero-point or thermal part, and no spin–orbit coupling. The cell is neutral, and the surface has no defects but those named."}, "known_errors": ["Against 5 measured barriers along steps, r²SCAN+rVV10's median error is 35% (0.27 eV), and against 10 measured Ehrlich–Schwoebel barriers it is 0.15 eV (120% of their mean size), with 0.68 eV the worst. PBEsol's are 39% and 136%, and RPBE's 30% and 98%. Always guessing the median measured value would err by 18% and 0.05 eV (44%), so both miss our marks. It was noticed afterwards that one measured descent probably counts from a trap at the step's brink. Counted so, r²SCAN+rVV10's median error falls to 0.10 eV (85%), which still misses. Real steps have kinks, at which descent can be easier. On flat faces, mostly of metals, r²SCAN+rVV10's barriers have a median error of 26% against 87 measurements, which misses our mark of 20%.", "Against 26 measured adsorption energies of metal atoms, nearly all on metals, r²SCAN+rVV10's median error is 26% (0.53 eV; always guessing the measured median gives 15%), and it binds too strongly in 21. That misses our mark of 10%.", "A harder search from other starts, begun on another potential, was made for 7 random cases of this sort (1 slower one had not ended, and may do worse). It changed none of 27 barriers by over 0.03 eV, and 1 more had a value in only one of the searches. Rearranged structures are only met by chance, and it met one over 0.1 eV below the usual search's lowest in none of those cases.", "In 4 random cases at steps, one more layer with a finer k-mesh and more vacuum changed barriers by a mean of 0.02 eV (4% of their mean size) and at most 0.05 eV, and adsorption energies by a mean of 0.01 eV (1% or less of their mean size) and at most 0.01 eV. It changed one case's Ehrlich–Schwoebel barriers by more, from +0.09 to -0.06 eV by a hop, and from -0.07 to -0.16 by exchange. Wider terraces weren't tried. "], "meanings": "An adsorption energy is from the clean slab and the free atom, and is negative where the atom binds. The terrace's hop runs along the step, between the first and second rows behind the edge's own. A barrier for descending counts from the lowest site at the brink, or from the terrace's if the brink has none. An Ehrlich–Schwoebel barrier is the descent's saddle less that of the terrace's hop. In an exchange the adatom takes the place of an atom of the edge, and pushes it out to the step's foot. Exchange on the terrace and along the foot isn't covered, though on some (100) faces it is the terrace's easier move.", "doubts": ["Some of these results are doubtful; see the notes after them."], "energies_eV": {"barrier for hopping on the terrace": {"RPBE": 0.02}, "barrier for hopping along the step's foot": {"RPBE": 0.122, "r²SCAN+rVV10": 0.05}, "barrier for descending by a hop": {"RPBE": 0.504, "r²SCAN+rVV10": 0.698}, "Ehrlich–Schwoebel barrier, by a hop": {"RPBE": 0.483}, "barrier for descending by exchange": {"RPBE": 0.822, "r²SCAN+rVV10": 0.766}, "Ehrlich–Schwoebel barrier, by exchange": {"RPBE": 0.802}, "energy at the step's foot, from the terrace": {"RPBE": -0.428}, "adsorption energy at the step's foot": {"RPBE": -2.023, "r²SCAN+rVV10": -2.642}}, "not_found": ["r²SCAN+rVV10 has no barrier for hopping on the terrace, as its search found no stable site or no path for that."], "rates_per_second": {"about": "At 25, 100, 250 and 400 °C, for crossing one copy of that saddle from the site that its barrier counts from, by transition-state theory with no tunnelling or recrossing. Every method takes RPBE's prefactors, which treat the adatom alone, on a held slab, as a quantum harmonic oscillator. The prefactors haven't been checked against measurements, and an error of 0.1 eV in a barrier changes a rate 49-fold at 25 °C and 5.6-fold at 400 °C.", "hopping on the terrace": {"prefactor": "1.4e12, 1.4e12, 1.4e12, 1.4e12 (from vibrations of 1.7, 2.6 and 7.0 THz at the site, and 3.1 and 7.1 THz across the saddle)", "RPBE": "6.3e11, 7.4e11, 8.8e11, 9.7e11"}, "hopping along the step's foot": {"prefactor": "3.2e12, 3.2e12, 3.2e12, 3.1e12 (from vibrations of 2.8, 5.1 and 6.9 THz at the site, and 4.4 and 7.1 THz across the saddle)", "RPBE": "2.8e10, 7.1e10, 2.1e11, 3.8e11", "r²SCAN+rVV10": "4.5e11, 6.7e11, 1.0e12, 1.3e12"}, "descending by a hop": {"prefactor": "2.1e12, 2.1e12, 2.1e12, 2.1e12 (from vibrations of 1.7, 2.6 and 7.0 THz at the site, and 2.5 and 5.9 THz across the saddle)", "RPBE": "6.5e3, 3.3e5, 3.0e7, 3.6e8", "r²SCAN+rVV10": "3.4e0, 8.0e2, 4.0e5, 1.3e7"}, "descending by exchange": {"prefactor": "1.4e12, 1.4e12, 1.4e12, 1.4e12 (assumed to be that for hopping on the terrace, so these rates may be tenfold off or more)", "RPBE": "1.8e-2, 1.1e1, 1.7e4, 9.6e5", "r²SCAN+rVV10": "1.5e-1, 6.2e1, 5.7e4, 2.5e6"}}, "sites_and_saddles_in_RPBE": {"terrace site": {"nearest_neighbours_A": "2 Co at 2.58, 1 Co at 2.71", "distance_beyond_the_edge's_row_A": -2.63, "height_over_the_edge's_row_A": 2.21, "most_displaced_atom_of_the_slab": "Co, by 0.07 Å", "adatom's_Bader_charge_e": 1.0, "adatom's_Hirshfeld_moment_muB_along_the_top_layer's": 0.04, "change_in_the_work_function_eV": -0.52, "atoms_around_the_adatom_A": "Mg 0.00 0.00 0.00; Co -1.28 0.98 -2.02; Co 1.28 0.98 -2.02; Co 0.00 -1.14 -2.46; Co 0.00 3.00 -1.53; Co -2.50 -1.14 -2.44; Co 2.50 -1.14 -2.44; Co 0.00 0.71 -4.08"}, "saddle on the terrace": {"energy_over_the_terrace_site_eV": 0.02, "nearest_neighbours_A": "1 Co at 2.53, 1 Co at 2.56, 1 Co at 3.00, 1 Co at 3.02", "distance_beyond_the_edge's_row_A": -3.17, "height_over_the_edge's_row_A": 2.21, "most_displaced_atom_of_the_slab": "Co, by 0.06 Å", "adatom's_Bader_charge_e": 1.0, "adatom's_Hirshfeld_moment_muB_along_the_top_layer's": 0.05, "change_in_the_work_function_eV": -0.51, "adatom's_rough_share_of_the_motion_along_the_path": 0.99, "atoms_around_the_adatom_A": "Mg 0.00 0.00 0.00; Co -0.61 1.54 -1.91; Co 0.69 -0.64 -2.38; Co -1.82 -0.61 -2.30; Co 1.90 1.46 -1.84; Co 0.66 3.57 -1.42; Co -3.11 1.48 -1.87; Co -0.58 -2.74 -2.81; Co 3.19 -0.62 -2.33"}, "saddle of the descent by a hop": {"energy_over_the_terrace_site_eV": 0.504, "nearest_neighbours_A": "2 Co at 2.62", "distance_beyond_the_edge's_row_A": 1.07, "height_over_the_edge's_row_A": 2.02, "most_displaced_atom_of_the_slab": "Co, by 0.05 Å", "adatom's_Bader_charge_e": 0.76, "adatom's_Hirshfeld_moment_muB_along_the_top_layer's": 0.08, "change_in_the_work_function_eV": -0.49, "adatom's_rough_share_of_the_motion_along_the_path": 0.99, "atoms_around_the_adatom_A": "Mg 0.00 0.00 0.00; Co 1.25 -0.61 -2.22; Co -1.25 -0.61 -2.22; Co 0.00 -2.68 -2.64; Co 1.26 1.33 -3.69; Co -1.26 1.33 -3.69"}, "saddle of the descent by exchange": {"energy_over_the_terrace_site_eV": 0.822, "nearest_neighbours_A": "1 Co at 2.60, 2 Co at 2.65, 1 Co at 2.93", "distance_beyond_the_edge's_row_A": -0.62, "height_over_the_edge's_row_A": 1.74, "most_displaced_atom_of_the_slab": "Co, by 1.34 Å, with its neighbours 1 Co at 2.21, 1 Co at 2.30, 1 Co at 2.53, 1 Co at 2.60, 1 Mg at 2.65 Å", "adatom's_Bader_charge_e": 1.09, "adatom's_Hirshfeld_moment_muB_along_the_top_layer's": -0.04, "change_in_the_work_function_eV": -0.4, "adatom's_rough_share_of_the_motion_along_the_path": 0.18, "atoms_around_the_adatom_A": "Mg 0.00 0.00 0.00; Co 1.18 -1.16 -2.01; Co -0.78 2.12 -1.38; Co -1.37 -1.10 -1.99; Co 2.34 0.92 -1.51; Co -2.72 0.89 -1.48; Co 1.13 0.77 -3.54; Co -1.34 0.80 -3.54; Co -0.10 -3.21 -2.47"}, "site at the step's foot": {"energy_over_the_terrace_site_eV": -0.428, "nearest_neighbours_A": "1 Co at 2.60, 2 Co at 2.70, 1 Co at 2.77, 1 Co at 2.78", "distance_beyond_the_edge's_row_A": 2.48, "height_over_the_edge's_row_A": 0.27, "most_displaced_atom_of_the_slab": "Co, by 0.05 Å", "adatom's_Bader_charge_e": 1.24, "adatom's_Hirshfeld_moment_muB_along_the_top_layer's": -0.11, "change_in_the_work_function_eV": -0.29, "atoms_around_the_adatom_A": "Mg 0.00 0.00 0.00; Co 0.01 1.72 -1.96; Co -1.26 -0.44 -2.34; Co 1.28 -0.43 -2.34; Co -1.23 -2.35 -0.82; Co 1.25 -2.34 -0.82; Co -2.49 1.67 -1.90; Co 2.51 1.67 -1.90; Co 0.01 -2.57 -2.88"}, "saddle along the step's foot": {"energy_over_the_terrace_site_eV": -0.306, "nearest_neighbours_A": "1 Co at 2.54, 1 Co at 2.70, 1 Co at 2.75, 1 Co at 2.76", "distance_beyond_the_edge's_row_A": 2.66, "height_over_the_edge's_row_A": 0.25, "most_displaced_atom_of_the_slab": "Co, by 0.11 Å", "adatom's_Bader_charge_e": 1.19, "adatom's_Hirshfeld_moment_muB_along_the_top_layer's": -0.1, "change_in_the_work_function_eV": -0.31, "adatom's_rough_share_of_the_motion_along_the_path": 0.93, "atoms_around_the_adatom_A": "Mg 0.00 0.00 0.00; Co -0.03 -0.66 -2.45; Co -0.02 -2.56 -0.85; Co 1.23 1.50 -1.95; Co -1.28 1.49 -1.94; Co 2.48 -0.61 -2.32; Co -2.53 -0.61 -2.33; Co 2.46 -2.50 -0.83; Co -2.50 -2.50 -0.83; Co -0.02 3.58 -1.45"}}, "clean_surface": {"work_function_eV": {"RPBE": 4.43, "r²SCAN+rVV10": 4.72}, "largest_Hirshfeld_moment_of_an_atom_muB": {"RPBE": 1.9, "r²SCAN+rVV10": 2.0}}, "free_atom": {"moment_muB": {"RPBE": 0.0, "r²SCAN+rVV10": 0.0}}, "notes_on_the_results": {"doubts": ["For the site at the step's foot, the program warned in RPBE that it couldn't confirm the electronic state as the lowest."]}, "run_times": ["r²SCAN+rVV10 relaxation of a bulk metal in the DFT code (2 atoms): 14 s on 8 vCPUs (AMD EPYC).", "r²SCAN+rVV10 relaxation of a clean slab (108 atoms): 966 s on 16 vCPUs (AMD EPYC).", "RPBE relaxation of a bulk metal in the DFT code (2 atoms): 13 s on 8 vCPUs (AMD EPYC).", "RPBE relaxation of a clean slab, 2 runs (108 atoms): 85 to 356 s each on 16 vCPUs (AMD EPYC).", "search for sites and paths on the learned potential PET-OMat-S v1.0.0 (109 atoms): 216 s on 8 vCPUs (AMD EPYC).", "RPBE single points that steer the search in the DFT code, 8 runs (109 atoms): 241 to 1,596 s each on 16 vCPUs (AMD EPYC, Intel Xeon).", "search for sites and paths on the learned potential PET-OMat-S v1.0.0, corrected to the DFT points so far, 3 runs (109 atoms): 319 to 443 s each on 8 vCPUs (AMD EPYC, Intel Xeon).", "RPBE points that settle a minimum, and its search for lower states, in the DFT code, 3 runs (109 atoms): 453 to 605 s each on 16 vCPUs (AMD EPYC, Intel Xeon).", "RPBE points that settle a saddle, and its search for lower states, in the DFT code, 5 runs (109 atoms): 632 to 5,644 s each on 16 vCPUs (AMD EPYC, Intel Xeon).", "search for sites and paths on the learned potential PET-MAD-S v1.6.0, corrected to the DFT points so far, 5 runs (109 atoms): 333 to 762 s each on 8 vCPUs (AMD EPYC, Intel Xeon).", "RPBE single point of a clean slab, with the search for lower states, in the DFT code (108 atoms): 339 s on 16 vCPUs (AMD EPYC).", "RPBE states of a free atom in the DFT code (1 atoms): 7 s on 8 vCPUs (AMD EPYC).", "RPBE single points for the adatom's vibrations in the DFT code, 5 runs (109 atoms): 509 to 939 s each on 16 vCPUs (AMD EPYC, Intel Xeon).", "r²SCAN+rVV10 single point of a clean slab, with the search for lower states, in the DFT code (108 atoms): 1,022 s on 16 vCPUs (AMD EPYC).", "r²SCAN+rVV10 states of a free atom in the DFT code (1 atoms): 47 s on 8 vCPUs (AMD EPYC).", "r²SCAN+rVV10 points that settle a minimum, and its search for lower states, in the DFT code, 2 runs (109 atoms): 879 to 2,507 s each on 32 vCPUs (AMD EPYC, Intel Xeon).", "r²SCAN+rVV10 points that settle a saddle, and its search for lower states, in the DFT code, 4 runs (109 atoms): 1,047 to 2,975 s each on 32 vCPUs (AMD EPYC, Intel Xeon).", "r²SCAN+rVV10 single points that steer the search in the DFT code (109 atoms): 1,471 s on 16 vCPUs (Intel Xeon).", "r²SCAN+rVV10 points that settle a saddle, and its search for lower states, in the DFT code (109 atoms): 8,976 s on 16 vCPUs (Intel Xeon)."]}